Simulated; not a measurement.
{"material": "MnCu₂Al on ZnO(0001)", "family": "contacts to zinc oxide and gallium oxide", "design": {"semiconductor": "ZnO", "face": "(0001)", "contact": "MnCu2Al"}, "method": "Our DFT code. The contact is strained by up to 7% to fit the semiconductor's face, in up to eight orientations. For each, the learned potential PET-MAD searches where the two crystals end and how their outer atoms lie. Cells are ranked by its interface energy plus its energy for straining 1 nm of the contact. The lowest four, of those within 0.4 J/m² of the lowest, are relaxed in r²SCAN with PAW at 480 eV. Each alternates semiconductor and contact, with no vacuum and two interfaces, which are searched separately. Unless the face is polar, its barrier is the mean of the two. The electrostatic potential in the semiconductor's middle places the bulk's HSE06 band edges against r²SCAN's Fermi level, and the result is the mean over the cells. A cell's k-mesh is shifted to leave out the zone's centre and its other high-symmetry points, so that r²SCAN's narrow gap holds the Fermi level back less. VASP supplied the edges' small steps from the k-mesh to the true extrema, and the valence edge's rise by spin–orbit coupling.", "check_against_measurements": {"summary": "This method failed its comparison with measurements on such contacts. Against published electron barriers of 28 contacts on ZnO and β-Ga₂O₃, it was 0.57 eV off (root mean square), and 0.28 eV too low on average. The difference between two contacts was 0.75 eV off, which is worse than the 0.25 eV of predicting none, as it makes barriers vary with the metal far more than measured ones do. Compounds and interface energies are unchecked. That comparison came before the search was made to favour stoichiometric faces, and a rerun of most of its cases was still worse than predicting none. The calculated gaps of ZnO and β-Ga₂O₃ are only 2.50 and 4.19 eV, against a measured 3.35 (as quoted in Allen's thesis, University of Canterbury, 2008) and 4.88 (as quoted by Mock et al., Physical Review B 96, 245205, 2017), so hole barriers are probably too low. So these values are this method's, and aren't known to be a real contact's.", "properties": {}}, "no_result": "1 of its 1 cells gave no result, as their electrons didn't reach self-consistency, their distances or energies were impossible, or their runs were lost.", "run_times": ["structure search with the learned potential PET-MAD (190 atoms): 818 s on 16 vCPUs (AMD EPYC)."]}